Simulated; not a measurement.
{"fragment": "CH2C(O)CHCO", "formula": "C4H3O2", "face": "Pt(111)", "about": "Part of a network of reactions for the thermal atomic layer deposition of Pt on itself. The slab was cut from the crystal at rev-vdW-DF2's lattice (a = 3.954 Å), and is 6.8 Å thick, with its lowest 50% of atoms held. In rev-vdW-DF2's tests of this slab with Cl, CO and an adatom, a finer k-mesh than the energies' moved an energy of adsorption by up to 0.02 eV (1.5%), a wider cell (where the site was the same) by 0.03 eV (1.7%), and more held layers by 0.04 eV (2.7%), where the percentages are of those energies' mean size.", "method": "Plane-wave PAW DFT. rev-vdW-DF2 made the structures and vibrations, from starts that learned potentials proposed, and r²SCAN+rVV10, optB88-vdW and RPBE are single points on those structures. optB88-vdW is close kin to rev-vdW-DF2, so their agreement shows little, and RPBE has no dispersion, so it binds large fragments too weakly. A star marks what is adsorbed. Each fragment is alone in its cell on a clean face, where a film that grows is crowded and rough. Energies are electronic, with no zero-point energy unless they say so. The slab is Pt76, with its lowest 38 atoms held, in a cell of 1.29 nm² by 22.5 Å, with a dipole correction. Its k-mesh is 2×2 shifted for structures and 3×3 shifted for energies, which are extrapolated from a Gaussian smearing of 0.2 eV. Each energy had a search for lower electronic states. rev-vdW-DF2's also tested for a magnet, and the other methods have spin only where it found one. Free molecules and solids were relaxed in rev-vdW-DF2 too, in cells and meshes of their own, and each method has one cutoff for them and the slab. Atoms count as bonded within 1.22 times the sum of their covalent radii plus 0.1 Å, and hollows of different stacking aren't told apart. Wavenumbers are with the slab held still, so by the reduced mass the stretch of a bond to one of its atoms is too low, by up to about half where that atom is much the lighter.", "search": "The learned potential PET-MAD relaxed 112 starts, which were made by docking it at random sites. It then tried 96 changes to the lowest. Another learned potential relaxed 144 more starts. DFT relaxed 3 of the proposed structures.", "known_errors": ["Against 9 binding energies of H, O and small molecules on Ru, Rh and Ir, derived from measurements, the mean absolute error was 0.33 eV (29% of the mean size) in rev-vdW-DF2, 0.49 (43%) in r²SCAN+rVV10, 0.33 (29%) in optB88-vdW and 0.29 (25%) in RPBE. In rev-vdW-DF2, all of them were too strong. RPBE's error is mostly that of NH₃ and two alkanes, which it binds too weakly or not at all. In rev-vdW-DF2, 7 differences between them of over 0.2 eV (0.61 on average) were 25% off, and 100% had the right sign. So rev-vdW-DF2 missed our pass mark (0.2 eV and 25%, with differences under 50% off and 85% right in sign). Trends between faces are barely tested. No measured case had a halogen, a precursor or a large ligand, or was on Mo or a compound.", "A random 75 early fragments were searched again, about three times as hard and from another seed. In rev-vdW-DF2 that found a state over 0.1 eV lower (3% of a mean formation energy) in 6 of them, by at most 0.8 eV. The larger ones among them had had about 50 to 65 starts on PET-MAD, where later ones have 112."], "formation_energy_eV": {"reaction": "4 CH4(g) + 2 H2O(g) → CH2C(O)CHCO* + 8.5 H2(g)", "rev-vdW-DF2": 4.74, "r²SCAN+rVV10": 5.07, "optB88-vdW": 4.66, "RPBE": 6.69, "range": "2.03 eV, 38% of their mean size (0.41 eV without RPBE)", "signs": "agree"}, "in_rev-vdW-DF2": {"bonded": "C to 1 Pt (×3); O to 1 Pt", "bonds_to_the_slab_Å": {"C1–Pt(s)": [2.13], "O5–Pt(s)": [2.15], "C6–Pt(s)": [2.1], "C8–Pt(s)": [2.02]}, "own_bonds_Å": {"C1–H2": 1.1, "C1–H3": 1.1, "C1–C4": 1.47, "C4–O5": 1.29, "C4–C6": 1.48, "C6–H7": 1.1, "C6–C8": 1.52, "C8–O9": 1.2}, "bader_charge_e": -0.25, "bader_charges_e": {"C1": -0.06, "H2": 0.07, "H3": 0.05, "C4": 0.77, "O5": -1.03, "C6": -0.06, "H7": 0.09, "C8": 0.97, "O9": -1.03}, "work_function_eV": {"clean": 5.95, "with_it": 5.7}, "d_band_centre_of_the_bonded_atoms_when_clean_eV": -2.18, "largest_move_of_a_slab_atom_Å": 0.21, "wavenumbers_cm-1": "65 115 125 190 260 267 346 411 453 459 557 615 686 766 842 913 922 993 1004 1116 1259 1355 1410 1741 2991 3000 3074", "poses_and_their_eV_above_it_on_the_structures_mesh": [["C to 1 Pt (×3); O to 1 Pt", 0.0], ["C to 1 Pt (×4); O to 1 Pt", 0.03], ["C to 1 Pt (×4); O to 1 Pt", 0.35]], "structure_Å": "C1 0.00 0.00 2.22; H2 0.98 0.19 2.68; H3 -0.80 0.65 2.60; C4 -0.33 -1.43 2.16; O5 0.61 -2.31 2.13; C6 -1.74 -1.89 2.06; H7 -2.47 -1.38 2.71; C8 -1.87 -3.40 2.09; O9 -2.10 -4.09 3.04; Pt(s) 0.21 0.35 0.14; Pt(s) 0.65 -2.53 0.00; Pt(s) -2.08 -1.33 0.06; Pt(s) -1.72 -4.13 0.21"}, "run_times": ["a search for a fragment's poses with the learned potential PET-MAD (85 atoms): 598 s on 16 vCPUs (AMD EPYC).", "relaxations with a learned potential, and not DFT (85 atoms): 19 s on one shared H100.", "rev-vdW-DF2 relaxation of a slab, 4 runs (76 to 85 atoms): 85 to 425 s each on 16 vCPUs (AMD EPYC, Intel Xeon).", "rev-vdW-DF2 single point on a slab, with a search for lower electronic states, 4 runs (76 to 85 atoms): 46 to 1,436 s each on 16 vCPUs (AMD EPYC, Intel Xeon).", "r²SCAN+rVV10 single point on a slab, with a search for lower electronic states, 2 runs (76 to 85 atoms): 208 to 227 s each on 16 vCPUs (AMD EPYC).", "optB88-vdW single point on a slab, with a search for lower electronic states, 2 runs (76 to 85 atoms): 71 to 96 s each on 16 vCPUs (AMD EPYC).", "RPBE single point on a slab, with a search for lower electronic states, 2 runs (76 to 85 atoms): 68 to 78 s each on 16 vCPUs (AMD EPYC).", "rev-vdW-DF2 force constants of an adsorbate by finite differences in the DFT code, 2 runs (85 atoms): 743 to 2,315 s each on 16 vCPUs (AMD EPYC, Intel Xeon)."]}